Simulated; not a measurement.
{"formula": "CrB", "space_group": "Cmcm", "property": "relaxed structure and ground state", "method": {"name": "BLYP", "program": "dft", "in_general": "The crystal is relaxed with density functional theory in a plane-wave PAW code, using BLYP, a GGA functional, with spin. DFT starts from a learned potential's guess (PET-MAD or PET-OMat) where that lies near the starting structure, and from the starting structure too where the guess goes far. A few collinear magnetic orders are tried wherever a moment survives, and the relaxation keeps the starting symmetry unless such an order lowers it. All this is at 0 K, for perfectly ordered crystals, without zero-point energy, spin–orbit coupling, a Hubbard U or long-range dispersion forces."}, "structure": {"cell": {"a": 2.97, "b": 7.915, "c": 2.934}, "sites": [["Cr", "4c", 0, 0.1455, 0.25], ["B", "4c", 0, 0.4369, 0.25]], "relaxed_in": "BLYP", "starting_structure": "a measured one from the Crystallography Open Database", "before_relaxation": {"space_group": "Cmcm", "cell": {"a": 2.969, "b": 7.858, "c": 2.932}, "sites": [["Cr", "4c", 0, 0.1445, 0.25], ["B", "4c", 0, 0.435, 0.25]]}}, "values": {"volume_Å3_per_atom": 8.62, "density_g_per_cm3": 6.05, "formation_energy_eV_per_atom": -0.39, "band_gap_eV": 0.0, "magnetic_order": "none"}, "measured": ["Measured at an unlisted temperature: a = 2.969 Å, b = 7.858 Å and c = 2.932 Å (Wyckoff, Crystal Structures, volume 1, 1963; COD 9008948). The relaxed volume is 0.8% larger. In the measured cell, the relaxed fractional coordinates put every atom within 0.02 Å of its measured place."], "notes_on_the_results": {"notes": ["Relaxed CrB: space group Cmcm, 4 atoms in the primitive cell, 8.62 Å³ per atom, 6.05 g/cm³", "Neighbours: Cr has 7 B (4 at 2.19, 2 at 2.22 and 1 at 2.31 Å) and 10 Cr at 2.66 to 2.97 Å. B has 2 B at 1.77 Å (112° apart) and 7 Cr (4 at 2.19, 2 at 2.22 and 1 at 2.31 Å).", "Formation energy: −0.390 eV per atom, from antiferromagnetic bcc Cr (space group Im-3m) and α-rhombohedral B (space group R-3m).", "Magnetism: no moments. No lower state came from starting with parallel or opposed spins.", "Band gap (BLYP): none, so it is a metal. The density of states at the Fermi level, averaged over about 0.1 eV, is 0.72 per eV per atom."]}, "run_times": {"this_calculation": ["BLYP single point, 21 runs: from 4 s (4 atoms, 270 k-points, spin-polarised) to 11 s (8 atoms, 486 k-points, spin-polarised, light settings) on 4 vCPUs (AMD EPYC), summing to 2.2 min.", "BLYP single point (8 atoms, 486 k-points, spin-polarised, light settings): 4 s on 16 vCPUs (AMD EPYC).", "BLYP relaxation (4 atoms, 1,200 k-points, 7 steps): 9 s on 4 vCPUs (AMD EPYC).", "BLYP relaxation, 3 runs: from 11 s (4 atoms, 6,120 k-points, 6 steps) to 31 s (8 atoms, 486 k-points, spin-polarised, 12 steps) on 16 vCPUs (AMD EPYC), summing to 55 s.", "BLYP single point with band energies (4 atoms, 1,350 k-points, bands at 876 k-points): 14 s on 4 vCPUs (AMD EPYC).", "Together these used 26 vCPU-minutes."]}}